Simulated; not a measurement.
{"formula": "Ta4CN", "space_group": "C2/m", "property": "phonon spectrum", "method": {"name": "harmonic phonons by finite displacements in r²SCAN", "program": "The DFT code for the forces and phonopy 4.13 for the interpolation, with our own scripts for the force constants and sums", "known_error": "In our tests on crystals that r²SCAN makes metals without moments, the entropy at 298 K was typically 2% from the measured one and at worst 13% too low (13 crystals), the highest optical frequency at Γ, without any longitudinal shift, typically 4% and at worst 14% (14), and the zone's boundary wasn't tested."}, "notes": ["The force constants are from frozen waves at 14 distinct wavevectors, on a superlattice that is at least 10 Å across.", "The electrons are smeared by 0.15 eV, which weakens any anomaly that comes from the Fermi surface.", "The sums over the modes are given whether or not the crystal survives to each temperature, and leave out anharmonicity, thermal expansion and the electrons' part.", "The k-points can move a metal's low modes far: in our tests a denser mesh raised one by half in one metal, and made a large imaginary one real in another.", "An instability that the Fermi surface causes between the calculated wavevectors could be missed, as could a weak one to a uniform strain.", "The Debye temperature is that of a Debye spectrum with the same mean frequency, and can lie far from the usual one, which rests on the sound waves.", "The dispersion's lines are in the reciprocal axes of the conventional cell, and run from Γ up to the wave that doubles the primitive cell. A point with * is interpolated, which is least sure for the lowest branches, and can make a real mode imaginary.", "Wavevectors q are in the reciprocal axes of the conventional cell.", "The values leave out spin–orbit coupling."], "values": {"has_imaginary_modes": false, "highest_frequency_cm-1": 678, "optical_frequencies_at_gamma_cm-1": [107, 111, 135, 139, 143, 145, 194, 207, 214, 521, 523, 555, 638, 662, 663], "frequencies_at_zone_boundary_cm-1": {"q = (1, 0, 0)": [69, 71, 112, 115, 136, 145, 146, 159, 173, 175, 193, 214, 518, 542, 555, 652, 653, 663], "q = (1, 0, 1/2)": [85, 91, 98, 100, 122, 133, 146, 151, 152, 158, 179, 190, 518, 531, 553, 636, 653, 659], "q = (0, 0, 1/2)": [98, 104, 106, 112, 127, 133, 150, 154, 155, 166, 185, 190, 517, 535, 556, 641, 651, 653], "q = (1/2, 1/2, 1/2)": [124, 133, 137, 143, 143, 146, 148, 170, 192, 196, 211, 217, 512, 531, 559, 624, 661, 674], "q = (1/2, 1/2, 0)": [129, 136, 137, 145, 151, 153, 158, 171, 182, 187, 192, 201, 514, 535, 559, 626, 658, 678]}, "dispersion_cm-1": {"(ζ, 0, 0)": {"ζ = 0": [0, 0, 0, 107, 111, 135, 139, 143, 145, 194, 207, 215, 521, 523, 555, 638, 662, 663], "ζ = 1/4*": [24, 24, 45, 108, 110, 134, 140, 142, 151, 193, 203, 214, 521, 527, 555, 641, 661, 662], "ζ = 1/2": [46, 47, 92, 109, 110, 135, 143, 143, 162, 190, 195, 214, 519, 534, 556, 646, 658, 662], "ζ = 3/4*": [63, 64, 111, 113, 136, 136, 144, 146, 170, 183, 193, 214, 518, 540, 555, 651, 655, 662], "ζ = 1": [69, 71, 112, 115, 136, 145, 146, 159, 173, 175, 193, 214, 518, 542, 555, 652, 653, 663]}, "(0, ζ, 0)": {"ζ = 0": [0, 0, 0, 107, 111, 135, 139, 143, 145, 194, 207, 215, 521, 523, 555, 638, 662, 663], "ζ = 1/4*": [74, 91, 112, 131, 133, 139, 147, 168, 169, 186, 188, 197, 521, 532, 550, 631, 660, 661], "ζ = 1/2": [129, 133, 137, 143, 149, 156, 159, 174, 180, 186, 190, 199, 516, 531, 557, 627, 658, 676], "ζ = 3/4*": [96, 121, 123, 126, 148, 148, 161, 165, 170, 173, 180, 196, 527, 528, 551, 642, 658, 662], "ζ = 1": [69, 71, 112, 115, 136, 145, 146, 159, 173, 175, 193, 214, 518, 542, 555, 652, 653, 663]}, "(0, 0, ζ)": {"ζ = 0": [0, 0, 0, 107, 111, 135, 139, 143, 145, 194, 207, 215, 521, 523, 555, 638, 662, 663], "ζ = 1/8*": [25, 31, 44, 110, 111, 134, 138, 142, 149, 192, 204, 211, 521, 525, 555, 639, 660, 661], "ζ = 1/4*": [55, 59, 87, 111, 117, 131, 136, 141, 157, 186, 196, 203, 519, 529, 556, 641, 656, 658], "ζ = 3/8*": [83, 85, 110, 120, 126, 128, 134, 144, 162, 181, 184, 195, 518, 533, 556, 641, 652, 654], "ζ = 1/2": [98, 104, 106, 112, 127, 133, 150, 154, 155, 166, 185, 190, 517, 535, 556, 641, 651, 653]}}, "density_of_states": {"bin_width_cm-1": 40, "percent_of_modes": [0, 2, 10, 28, 22, 3, 0, 0, 0, 0, 0, 0, 3, 13, 0, 4, 12]}, "mean_frequency_cm-1": 297, "mean_frequency_by_element_cm-1": {"Ta": 153, "C": 642, "N": 528}, "debye_temperature_of_the_mean_frequency_K": 569, "widest_gap_cm-1": 295, "branch_groups": [{"branches": 12, "range_cm-1": [0, 217], "kinetic_energy_percent": {"Ta": 99}}, {"branches": 2, "range_cm-1": [512, 542], "kinetic_energy_percent": {"N": 98}}, {"branches": 1, "range_cm-1": [550, 559], "kinetic_energy_percent": {"N": 98}}, {"branches": 3, "range_cm-1": [624, 678], "kinetic_energy_percent": {"C": 98}}], "zero_point_energy_meV_per_atom": 55.2, "vibrational_free_energy_meV_per_atom": {"50 K": 55, "100 K": 53, "200 K": 39, "298 K": 17, "600 K": -87, "1000 K": -283}, "vibrational_entropy_J_per_K_mol_atoms": {"50 K": 1.8, "100 K": 7.5, "200 K": 17.6, "298 K": 25.1, "600 K": 40.6, "1000 K": 52.8}, "isochoric_heat_capacity_J_per_K_mol_atoms": {"50 K": 4.8, "100 K": 11.6, "200 K": 17.3, "298 K": 20.3, "600 K": 23.5, "1000 K": 24.4}, "isochoric_specific_heat_at_298_K_J_per_g_K": 0.162, "mean_on_site_force_constant_N_per_m": {"Ta": 281, "C": 295, "N": 233}, "rms_displacement_along_one_axis_at_298_K_Å": {"Ta": 0.05, "C": 0.059, "N": 0.06}, "rms_displacement_along_one_axis_at_0_K_Å": {"Ta": 0.026, "C": 0.048, "N": 0.049}, "rms_displacement_by_axis_at_298_K_Å": {"Ta": {"a": 0.049, "b": 0.051, "c": 0.051}, "C": {"a": 0.06, "b": 0.057, "c": 0.058}, "N": {"a": 0.061, "b": 0.06, "c": 0.058}}}, "structure": {"cell": {"a": 11.169, "b": 3.1, "c": 5.368, "beta": 118.79}, "sites": [["Ta", "4i", 0.1279, 0, 0.797], ["Ta", "4i", 0.3736, 0, 0.706], ["C", "2a", 0, 0, 0], ["N", "2d", 0, 0.5, 0.5]], "relaxed_in": "r²SCAN", "starting_structure": "a calculated one from the Alexandria database"}, "ground_state": {"method": "r²SCAN", "program": "dft", "energy_above_hull_meV_per_atom": 47, "magnetic_order": "none"}, "notes_on_the_results": {"notes": ["The zone's boundary is listed only where a wave doubles the cell. The softest mode there has 98% of its kinetic energy on Ta, and moves the atoms mostly along c. Ta moves furthest."]}, "run_times": {"this_property": ["r²SCAN single point (6 atoms, 1,152 k-points): 14 s on 4 vCPUs (AMD EPYC).", "r²SCAN single point, 117 runs: from 11 s (6 atoms, 1,152 k-points) to 1.8 min (24 atoms, 288 k-points) on 16 vCPUs, summing to 1.8 h.", "phonopy, phonon spectrum and thermal properties from given force constants (6 atoms): 2 s on 4 vCPUs (AMD EPYC).", "phonopy, phonon density of states from given force constants (6 atoms): 2 s on 4 vCPUs (AMD EPYC).", "phonopy, phonon dispersion from given force constants (6 atoms): 2 s on 4 vCPUs (AMD EPYC).", "Together these used 29 vCPU-hours."]}}